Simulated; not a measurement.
{"formula": "MoSb4O12", "space_group": "I4/mmm", "property": "infrared spectrum", "method": {"name": "r²SCAN+U (U = 2.7 eV on Mo), from the harmonic vibrations at Γ and the Born charges, with those charges from Berry phases, and with the electronic permittivity in HSE06", "program": "dft", "known_error": "In our tests of r²SCAN on 200 measured infrared and Raman lines of 41 crystals, half of the frequencies were within 1.6% and nine in ten within 7%, soft ones worst, but no intensity was compared with a measurement; none of those tests was on a magnet."}, "notes": ["In our tests HSE06's electronic permittivity was 5% below the measured one in MnO, and 7 to 25% below PBEsol+U's in four oxides.", "By symmetry, the optical modes are 3A1g + 3B1g + 2B2g + 4Eg, seen in Raman spectra alone; 5A2u + 8Eu, seen in infrared spectra alone; and 2A1u + 2A2g + 4B1u + 3B2u, seen in neither.", "Only a few kinds of bond are examined in naming a mode's motion, so it may also stretch others.", "The magnetic order has less symmetry than the atoms, and the modes are averaged over its domains, so any splitting that it causes is left out.", "The lines are at their harmonic, transverse frequencies. Stability away from Γ wasn't calculated. Intensities are areas, averaged over directions and for a mole of the formula as it's written. A relative one has the largest as 100, and is null where symmetry forbids the line. Brackets give the direction of the field that is absorbed. Only the main shares of the kinetic energy are given.", "The values leave out spin–orbit coupling.", "The remaining notes are on the crystal's structure and ground state.", "The gap in r²SCAN+U may be too narrow, but a U on Mo or W can also open a gap in a crystal that is really a metal.", "r²SCAN+U can choose the wrong magnetic order, or give one to a crystal that really has none."], "structure": {"cell": {"a": 7.67, "c": 7.271}, "sites": [["Mo", "2a", 0, 0, 0], ["Sb", "8f", 0.25, 0.25, 0.25], ["O", "8h", 0.3087, 0.3087, 0], ["O", "16n", 0, 0.232, 0.1749]], "relaxed_in": "r²SCAN+U (U = 2.7 eV on Mo)", "starting_structure": "a calculated one from the Alexandria database"}, "values": {"infrared_active_lines": 13, "strongest_line_cm-1": 728, "its_intensity_km_per_mol": 3225, "total_intensity_km_per_mol": 14355, "highest_polar_longitudinal_frequency_cm-1": 896, "lines": [{"frequency_cm-1": 116, "symmetry": "B1u", "relative_intensity": null, "raman_active": false, "kinetic_energy": "Sb 92%"}, {"frequency_cm-1": 116, "symmetry": "A1u", "relative_intensity": null, "raman_active": false, "kinetic_energy": "Sb 95%"}, {"frequency_cm-1": 136, "symmetry": "A2u (∥ c)", "relative_intensity": 2, "raman_active": false, "kinetic_energy": "Mo 56%, Sb 41%"}, {"frequency_cm-1": 151, "symmetry": "B2u", "relative_intensity": null, "raman_active": false, "kinetic_energy": "O 56%, Sb 44%"}, {"frequency_cm-1": 170, "symmetry": "Eu (⊥ c)", "relative_intensity": 4, "raman_active": false, "kinetic_energy": "Mo 53%, Sb 41%"}, {"frequency_cm-1": 184, "symmetry": "B1u", "relative_intensity": null, "raman_active": false, "kinetic_energy": "Sb 95%"}, {"frequency_cm-1": 192, "symmetry": "B1g", "relative_intensity": null, "raman_active": true, "kinetic_energy": "O 100%"}, {"frequency_cm-1": 194, "symmetry": "A2g", "relative_intensity": null, "raman_active": false, "kinetic_energy": "O 100%"}, {"frequency_cm-1": 223, "symmetry": "Eu (⊥ c)", "relative_intensity": 6, "raman_active": false, "kinetic_energy": "O 90%"}, {"frequency_cm-1": 244, "symmetry": "Eu (⊥ c)", "relative_intensity": 10, "raman_active": false, "kinetic_energy": "Sb 66%, O 32%"}, {"frequency_cm-1": 287, "symmetry": "B1g", "relative_intensity": null, "raman_active": true, "kinetic_energy": "O 100%"}, {"frequency_cm-1": 287, "symmetry": "Eg", "relative_intensity": null, "raman_active": true, "kinetic_energy": "O 100%"}, {"frequency_cm-1": 292, "symmetry": "Eu (⊥ c)", "relative_intensity": 76, "raman_active": false, "kinetic_energy": "O 56%, Sb 41%"}, {"frequency_cm-1": 305, "symmetry": "B2u", "relative_intensity": null, "raman_active": false, "kinetic_energy": "O 56%, Sb 44%"}, {"frequency_cm-1": 319, "symmetry": "A2u (∥ c)", "relative_intensity": 44, "raman_active": false, "kinetic_energy": "O 47%, Sb 34%, Mo 19%"}, {"frequency_cm-1": 352, "symmetry": "A2u (∥ c)", "relative_intensity": 47, "raman_active": false, "kinetic_energy": "O 73%, Sb 27%"}, {"frequency_cm-1": 357, "symmetry": "A1g", "relative_intensity": null, "raman_active": true, "kinetic_energy": "O 100%"}, {"frequency_cm-1": 378, "symmetry": "B2g", "relative_intensity": null, "raman_active": true, "kinetic_energy": "O 100%"}, {"frequency_cm-1": 378, "symmetry": "Eu (⊥ c)", "relative_intensity": 54, "raman_active": false, "kinetic_energy": "O 41%, Sb 37%, Mo 22%"}, {"frequency_cm-1": 399, "symmetry": "A2u (∥ c)", "relative_intensity": 11, "raman_active": false, "kinetic_energy": "O 60%, Sb 28%"}, {"frequency_cm-1": 402, "symmetry": "Eg", "relative_intensity": null, "raman_active": true, "kinetic_energy": "O 100%"}, {"frequency_cm-1": 404, "symmetry": "B2u", "relative_intensity": null, "raman_active": false, "kinetic_energy": "O 88%"}, {"frequency_cm-1": 451, "symmetry": "Eu (⊥ c)", "relative_intensity": 13, "raman_active": false, "kinetic_energy": "O 72%, Sb 25%"}, {"frequency_cm-1": 467, "symmetry": "A1g", "relative_intensity": null, "raman_active": true, "kinetic_energy": "O 100%"}, {"frequency_cm-1": 483, "symmetry": "B1g", "relative_intensity": null, "raman_active": true, "kinetic_energy": "O 100%"}, {"frequency_cm-1": 485, "symmetry": "Eu (⊥ c)", "relative_intensity": 6, "raman_active": false, "kinetic_energy": "O 83%, Sb 17%"}, {"frequency_cm-1": 569, "symmetry": "A1g", "relative_intensity": null, "raman_active": true, "kinetic_energy": "O 100%"}, {"frequency_cm-1": 609, "symmetry": "A2g", "relative_intensity": null, "raman_active": false, "kinetic_energy": "O 100%", "motion": "stretches Sb–O"}, {"frequency_cm-1": 628, "symmetry": "Eg", "relative_intensity": null, "raman_active": true, "kinetic_energy": "O 100%", "motion": "stretches Sb–O"}, {"frequency_cm-1": 631, "symmetry": "A1u", "relative_intensity": null, "raman_active": false, "kinetic_energy": "O 95%", "motion": "stretches Sb–O"}, {"frequency_cm-1": 728, "symmetry": "Eu (⊥ c)", "relative_intensity": 100, "raman_active": false, "kinetic_energy": "O 95%", "motion": "stretches Sb–O"}, {"frequency_cm-1": 761, "symmetry": "B1u", "relative_intensity": null, "raman_active": false, "kinetic_energy": "O 95%", "motion": "stretches Sb–O"}, {"frequency_cm-1": 792, "symmetry": "B1u", "relative_intensity": null, "raman_active": false, "kinetic_energy": "O 92%", "motion": "stretches Sb–O"}, {"frequency_cm-1": 801, "symmetry": "A2u (∥ c)", "relative_intensity": 72, "raman_active": false, "kinetic_energy": "O 92%", "motion": "stretches Sb–O"}, {"frequency_cm-1": 816, "symmetry": "B2g", "relative_intensity": null, "raman_active": true, "kinetic_energy": "O 100%", "motion": "stretches Sb–O"}, {"frequency_cm-1": 833, "symmetry": "Eg", "relative_intensity": null, "raman_active": true, "kinetic_energy": "O 100%", "motion": "stretches Sb–O"}]}, "ground_state": {"method": "r²SCAN+U", "program": "dft", "energy_above_hull_meV_per_atom": 72, "magnetic_order": "antiferromagnetic"}, "notes_on_the_results": {"notes": ["The Born charges, as means over directions and each element's atoms, are 4.54 for Mo, 5.08 for Sb and −2.07 for O. A line's dipole needn't follow from the mean Born charges, since their principal values run from 3.64 to 6.90 for Sb and from −3.18 to −1.02 for O."]}, "run_times": {"this_property": ["r²SCAN+U finite-difference Γ-point phonons with their ground state (34 atoms, 32 k-points, spin-polarised): 7.5 min on 16 vCPUs (AMD EPYC).", "r²SCAN+U single point with Berry-phase polarisation, 29 runs (34 atoms, 75 k-points, spin-polarised): 22 s to 3.4 min each on 16 vCPUs, summing to 45 min.", "HSE06 single point (34 atoms, 16 k-points, spin-polarised): 4.3 min on 16 vCPUs (AMD EPYC).", "HSE06 DFPT permittivity and Born charges with their ground state (34 atoms, 16 k-points, further k-points of its own for the field's response, spin-polarised): 14 min on 32 vCPUs (Intel Xeon).", "Together these used 23 vCPU-hours."]}}